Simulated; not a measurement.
{"formula": "Ti3TaPd", "space_group": "C2/m", "property": "magnetic ground state among collinear orders", "method": {"name": "r²SCAN", "program": "dft", "known_error": "On metals with no moment on V to Ni or in an f shell in our tests, it told rightly whether a magnet has a net moment or is an antiferromagnet in 4 of 7, gave moments to 7 of 18 that have no magnetic order, and made weak magnets' moments several times too large. Its competing phases and elements may have used any of our builds. Put on one zero, their energies agreed within 0.13 meV per atom in nine of ten, but about one magnetic run in fifty ended in another state."}, "notes": ["The moments are spins alone, and a site's is that within a sphere whose radius is about 0.4 of its atom's shortest bond.", "A label such as Ti2 counts that element's sites, in the structure's order.", "The values with spin–orbit coupling rest on a further run, with no atom moved and the spins started along c. All the others leave it out."], "caution": "Some of these results are doubtful; see the notes after them.", "structure": {"cell": {"a": 15.937, "b": 3.289, "c": 6.463, "beta": 101.96}, "sites": [["Ti", "4i", 0.001, 0, 0.2474], ["Ti", "4i", 0.1965, 0, 0.8538], ["Ti", "4i", 0.4046, 0, 0.4481], ["Ta", "4i", 0.1999, 0, 0.3504], ["Pd", "4i", 0.4024, 0, 0.9513]], "relaxed_in": "r²SCAN", "starting_structure": "a calculated one from the Alexandria database"}, "values": {"magnetic_order": "antiferromagnetic", "kind_of_order_is_decided_in_this_method": true, "net_moment_μB_per_formula_unit": 0.0, "site_moments_μB": {"Ti2": [0.33, -0.33], "Ti3": [0.47, -0.47], "Ta": [0.06, -0.06]}, "with_spin_orbit": {"sizes_of_spin_moments_μB": {"Ti": {"from": 0.03, "to": 0.48}}}, "without_it_on_the_same_k_points": {"sizes_of_spin_moments_μB": {"Ti": {"from": 0.03, "to": 0.48}}}, "list_of_orders": [{"order": "spins opposed in none of the Ti2–Ti2 pairs at 2.79 Å, all of the Ti3–Ti3 pairs at 2.95 Å and none of the Ti2–Ti3 pairs at 4.66 Å", "energy_meV_per_magnetic_atom": -2.9}, {"order": "the ground state's order (spins opposed in none of the Ti2–Ti2 pairs at 2.79 Å, all of the Ti3–Ti3 pairs at 2.95 Å and all of the Ti2–Ti3 pairs at 4.66 Å)", "energy_meV_per_magnetic_atom": -2.5}, {"order": "spins opposed in half of the Ti2–Ti2 pairs at 2.79 Å, all of the Ti3–Ti3 pairs at 2.95 Å and none of the Ti2–Ti3 pairs at 4.66 Å", "energy_meV_per_magnetic_atom": -2.1}, {"order": "parallel spins", "energy_meV_per_magnetic_atom": 0}]}, "ground_state": {"method": "r²SCAN", "program": "dft", "energy_above_hull_meV_per_atom": 74}, "notes_on_the_results": {"notes": ["By their coarse meshes of k-points, the list's energies can be several meV off.", "Spins are parallel out to 2.80 Å, and opposed in all of the Ti3–Ti3 pairs at 2.97 Å and in none of the Ti2–Ti2 pairs at 3.29 Å. DFT often gives a metal weak moments that the real one lacks, so this one's may not be real.", "This is the lowest state found from 27 collinear starts. The list's distances and energies, per magnetic atom, are from rougher runs with fewer k-points, on the structure relaxed from parallel spins. With the two compared states relaxed and with the full k-points, this state lies 5.5 meV per magnetic atom below parallel spins. The order that is lowest in the list has no final run to set against this one, so the pattern of the opposed spins is in doubt. The list leaves out further states, from −0.3 up. The atoms that count as magnetic here are 2/3 of the Ti."]}}